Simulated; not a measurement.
{"formula": "CsPO3", "space_group": "Pnma", "property": "lattice thermal conductivity", "of": {"temperature_K": 300}, "method": {"name": "harmonic phonons by finite displacements in r²SCAN", "program": "Our DFT code for the forces and phonopy 4.13 for the interpolation, with our own scripts for the force constants and sums", "known_error": "In our tests of r²SCAN, 11 of 136 crystals with a measured structure had an imaginary mode, and in 7 crystals whose lowest mode was at 20i to 73i cm⁻¹, VASP's lay within 9 cm⁻¹ of it."}, "notes": ["The remaining notes are on the crystal's structure and ground state.", "The gap in r²SCAN is typically 20 to 30% too narrow, by our tests."], "caution": "Some of these results are doubtful; see the notes after them.", "values": {"conductivity_W_per_m_K": null}, "structure": {"cell": {"a": 4.588, "b": 6.522, "c": 13.247}, "sites": [["Cs", "4c", 0.2164, 0.25, 0.0969], ["P", "4c", 0.334, 0.25, 0.8219], ["O", "4c", 0.1724, 0.25, 0.7137], ["O", "8d", 0.2212, 0.5531, 0.3753]], "relaxed_in": "r²SCAN", "starting_structure": "a calculated one from the Materials Cloud three-dimensional crystals database, as copied in the data set Massive Atomic Diversity"}, "ground_state": {"method": "r²SCAN", "program": "our DFT code", "energy_above_hull_meV_per_atom": 13, "magnetic_order": "none"}, "notes_on_the_results": {"notes": ["No conductivity was calculated, since the Boltzmann equation needs every phonon to be real.", "There are imaginary modes at 4 of the 8 wavevectors that were calculated. The lowest calculated mode is 42i cm⁻¹ at Γ. It has 95% of its kinetic energy on O. O moves furthest. So the crystal would distort at 0 K, unless zero-point motion prevents it. Heat can make such a structure stable, which harmonic phonons can't show.", "The remaining notes are on the crystal's structure and ground state.", "The crystal lies 13 meV per atom above another structure of this formula, one from the Materials Project in space group P2_1/c."]}, "run_times": {"this_property": ["Our DFT code, r²SCAN single point, 19 runs (20 atoms, 32 k-points): 11 to 27 s each on 4 vCPUs (AMD EPYC), summing to 5.7 min.", "Our DFT code, r²SCAN single point, 61 runs (40 atoms, 16 k-points): 12 to 20 s each on 16 vCPUs (AMD EPYC), summing to 16 min.", "Our DFT code, r²SCAN DFPT permittivity and Born charges with their ground state (20 atoms, 24 k-points, further k-points of its own for the field's response): 17 s on 16 vCPUs (AMD EPYC).", "phonopy, phonon spectrum and thermal properties from given force constants (20 atoms): 3 s on 4 vCPUs (AMD EPYC).", "phonopy, phonon density of states from given force constants (20 atoms): 2 s on 4 vCPUs (AMD EPYC).", "Together these used 4.8 vCPU-hours."]}}